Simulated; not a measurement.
{"formula": "Ba3Bi2O8", "space_group": "R-3m", "property": "large polarons", "method": {"name": "r²SCAN, by Fröhlich's model and Feynman's solution of it, from the band masses, the Born charges and the vibrations at Γ", "program": "dft", "known_error": "In our tests on six simple semiconductors and halides, the electrons' coupling lay within 20% of the value that follows from measurements in five (listed by Devreese, arXiv:cond-mat/0004497) and was half of it in CuCl (whose measured phonon we took from memory), and holes, edges of d or f bands and compounds of Pb, Bi or Po weren't tested."}, "notes": ["Spin–orbit coupling is left out. Where an edge is made of the levels of Bi, other than s levels, it can change that carrier's mass severalfold, and the other values change with the mass.", "Masses are in electron masses, at the polar phonons' energy from each band edge, and α is the Fröhlich coupling. The model leaves out short-range forces, which can trap a carrier whatever its α.", "The remaining notes are on the crystal's structure and ground state.", "The gap in r²SCAN is typically 20 to 30% too narrow, by our tests."], "caution": "Some of these results are doubtful; see the notes after them.", "values": {"electron_frohlich_coupling": null, "electron_polaron_binding_meV": null, "electron_polaron_mass_m_e": null, "hole_frohlich_coupling": null, "hole_polaron_binding_meV": null, "hole_polaron_mass_m_e": null, "mean_longitudinal_polar_phonon_meV": null}, "structure": {"cell": {"a": 6.215, "c": 21.662}, "sites": [["Ba", "3a", 0, 0, 0], ["Ba", "6c", 0, 0, 0.199], ["Bi", "6c", 0, 0, 0.406], ["O", "6c", 0, 0, 0.3144], ["O", "18h", 0.1579, 0.8421, 0.1024]], "relaxed_in": "r²SCAN", "starting_structure": "a calculated one from the Open Quantum Materials Database"}, "ground_state": {"method": "r²SCAN", "program": "dft", "energy_above_hull_meV_per_atom": 99, "magnetic_order": "none"}, "notes_on_the_results": {"notes": ["A vibration at Γ is imaginary, at 82i cm⁻¹, so the crystal would distort. That vibration's kinetic energy is 100% O.", "ε∞ is 4.03. What follows is for the undistorted crystal, and leaves out any vibration that stays imaginary with the long wave's own field. By the others, 1/ε∞ − 1/ε₀, as a mean over directions, is 0.243. The longitudinal polar modes that screen most lie between 11 and 83 meV. One mean stands for them only roughly. Of all this, only ε∞ counts as a value.", "Electrons, at Γ: the conductivity mass is 0.38, and α uses ⟨√m⟩² = 0.38. Summed over the polar modes, α is 3.53, and with a mean phonon of 28 meV the length √(ħ/2mω) is 19.0 Å. The polaron is bound by 103 meV, and its mass is 0.82. None of these numbers for the electrons counts as a value, since the crystal would distort.", "Holes, at Γ: the conductivity mass is 1.1, and α uses ⟨√m⟩² = 1.5. Summed over the polar modes, α is 7.24, and with a mean phonon of 28 meV the length √(ħ/2mω) is 9.5 Å. The polaron is bound by 236 meV, and its mass is 250. With the band's anisotropy, the coupling is taken to add to the polaron's mass as α = 11.48 would in a round band. By direction and band, the masses run from about 0.33 to 3.9 or more, so one mass stands for them only roughly. The polaron's binding and mass are unsure, since so strongly coupled a carrier may well trap itself and hop, which a large polaron's model doesn't describe. None of these numbers for the holes counts as a value, since the crystal would distort."]}, "run_times": {"this_property": ["r²SCAN DFPT Γ-point phonons, permittivity and Born charges with their ground state (13 atoms, 108 k-points, further k-points of its own for the field's response): 48 s on 16 vCPUs (AMD EPYC).", "r²SCAN single point with band energies (13 atoms, 50 k-points, bands at 56 k-points): 19 s on 4 vCPUs (AMD EPYC).", "Together these used 14 vCPU-minutes."]}}